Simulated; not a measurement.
{"formula": "YSc2RhPd2Sn3", "space_group": "Amm2", "property": "Bader charges", "method": {"name": "r²SCAN, with Bader's analysis of the density", "program": "our DFT code", "known_error": "In our tests on over 100 crystals, our DFT code's and VASP's mean charges of an element differed by 0.01 e in the median, and by about 0.3 e at most, in perchlorates, where our DFT code's match a calculation with all the electrons."}, "notes": ["A Bader charge is not an oxidation state: in a salt it's usually smaller, and in an alloy it also counts how the atoms share the space.", "Our own script averages the atoms' charges, and gives any maximum of the density on a bond between two like atoms of a non-metal or metalloid to those atoms.", "Electrons between the atoms, as in an electride, count as an atom's unless the density has a maximum there.", "The values leave out spin–orbit coupling."], "values": {"mean_charges_e": {"Y": 1.66, "Sc": 1.59, "Rh": -1.21, "Pd": -1.44, "Sn": -0.25}, "mean_basin_volumes_Å3": {"Y": 14.9, "Sc": 11.7, "Rh": 20.7, "Pd": 24.9, "Sn": 23.5}}, "structure": {"cell": {"a": 3.613, "b": 13.129, "c": 7.556}, "sites": [["Y", "2a", 0, 0, 0], ["Sc", "4d", 0, 0.1962, 0.4074], ["Rh", "2a", 0, 0, 0.6005], ["Pd", "4e", 0.5, 0.1699, 0.1057], ["Sn", "2b", 0.5, 0, 0.3393], ["Sn", "4e", 0.5, 0.1365, 0.735]], "relaxed_in": "r²SCAN", "starting_structure": "a calculated one from the Open Quantum Materials Database"}, "ground_state": {"method": "r²SCAN", "program": "our DFT code", "energy_above_hull_meV_per_atom": 14, "magnetic_order": "none"}, "run_times": {"this_property": ["Our DFT code, r²SCAN single point with Bader charges (9 atoms, 540 k-points): 51 s on 4 vCPUs (AMD EPYC)."]}}